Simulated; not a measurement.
{"formula": "Ti4RhBi2", "space_group": "I4/mcm", "property": "electric field gradients and quadrupole couplings", "method": {"name": "r²SCAN", "program": "dft", "known_error": "In our tests on 74 crystals, none a known magnet or with a U, 83 quadrupole couplings lay typically 10% from the measured ones, but small ones can be far off, and in four salts with nearly degenerate d orbitals Fe's Mössbauer splittings were mostly 1.6 to 3 times too large."}, "notes": ["The gradients are for atoms at rest. Vzz is the tensor's principal value of largest size. A coupling is the size of eQVzz/h, for the isotope's tabulated quadrupole moment Q (Stone, IAEA, INDC(NDS)-0833, 2021, and for Bi arXiv:2503.19488). The gradients are calculated with harder PAW data than usual, which can change the gradients at elements other than Bi by about a tenth.", "Spin–orbit coupling is left out, which can move the gradients at and beside Bi. In our tests it moved some heavy elements' by next to nothing, and Bi's in Bi₂Se₃ by over half.", "The gradients are those of the magnetic state, whose order, uneven filling of the orbitals or slight distortion can give a site a gradient or an asymmetry that the structure's symmetry forbids. Where it makes a site's atoms differ, the largest is given. An NQR line leaves out the hyperfine field of that order, which would split it.", "The remaining notes are on the crystal's structure and ground state.", "r²SCAN can give a metal moments that are too large, or that the real one lacks, and can choose the wrong order."], "caution": "Some of these results are doubtful; see the notes after them.", "values": {"sites": {"Ti": {"Vzz_1e21_V_per_m2": 2.96, "asymmetry": 0.1, "isotope": "49Ti", "quadrupole_coupling_size_MHz": 17.7, "highest_NQR_line_MHz": 3.79}, "Rh": {"Vzz_1e21_V_per_m2": -4.14, "asymmetry": 0.0}, "Bi": {"Vzz_1e21_V_per_m2": 17.5, "asymmetry": 0.31, "Vzz_axis": "along c", "isotope": "209Bi", "quadrupole_coupling_size_MHz": 179, "highest_NQR_line_MHz": 29.5}}}, "structure": {"cell": {"a": 10.615, "c": 5.049}, "sites": [["Ti", "16k", 0.0854, 0.2001, 0], ["Rh", "4a", 0, 0, 0.25], ["Bi", "8h", 0.1405, 0.6405, 0]], "relaxed_in": "r²SCAN", "starting_structure": "a guess, made by putting other elements into another crystal's structure, and relaxing or resizing it with learned potentials"}, "ground_state": {"method": "r²SCAN", "program": "dft", "energy_above_hull_meV_per_atom": 22, "magnetic_order": "antiferromagnetic"}, "notes_on_the_results": {"notes": ["By Löwdin's projections, Bi's p orbital along the axis of Vzz holds 1.27 electrons, and the two across it 1.29 each on average. These counts move charge from anions to cations, so they compare only between sites with like neighbours, and to about 0.03 electron. In our tests an imbalance of under 0.2 electron followed the gradient poorly.", "At Ti and Rh, a coarser mesh of k-points may change the gradient by up to a quarter, or by 0.04 × 10²¹ V/m² where it is small."]}, "run_times": {"this_property": ["r²SCAN single point with electric field gradients, 2 runs (28 atoms, spin-polarised, 800 eV cutoff): 68 s (90 k-points) and 2.5 min (180 k-points) on 16 vCPUs (AMD EPYC).", "r²SCAN single point (28 atoms, 160 k-points, spin-polarised): 71 s on 16 vCPUs (AMD EPYC).", "Together these used 78 vCPU-minutes."]}}